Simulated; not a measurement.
{"material": "amorphous Ti₀.₆Al₀.₄O₁.₈ on Si", "family": "amorphous insulators on silicon, germanium and other cubic channels", "design": {"channel": "Si", "host": "Ti", "guest": "Al", "share": 0.4, "nitrogen": 0}, "what": "band alignment of amorphous Ti₀.₆Al₀.₄O₁.₈ and Si(001), as the mean of 10 stacks", "method": "A stack is periodic, with two abrupt interfaces on Si(001), and has no native oxide, interlayer, hydrogen or fixed charge. The insulator has just enough extra anions to take the electrons of the faces' cut bonds. The insulator was melted and quenched between the faces by the learned potential PET-MAD, with every mass set to 25 u, under restraints that keep the channel whole, its back bonds free of anions, the anions apart and the film unpolarised. Then r²SCAN relaxed it for up to about eight steps at one k-point, with the channel's inner planes held, and lined up the two sides by the potentials at their atoms. The insulator's edges are medians over 6 cells of the glass alone, which PET-MAD quenched and r²SCAN relaxed. They are from PBE0 with 1/ε∞ of exact exchange, in one snapshot of PET-MAD's zero-point and 300 K vibrations. The channel's edges are HSE06's at r²SCAN's lattice, with the valence edge raised as spin–orbit coupling raises r²SCAN's. The code is our DFT code, but for the channel's lattice and spin–orbit shift and the glass's ε∞, which are VASP's. The optical permittivity is from r²SCAN in VASP.", "check_against_measurements": {"summary": "This method failed its check, against internal photoemission from one group on 12 channels and photoemission from seven groups on silicon. Between channels, a change in the insulator's conduction edge over the channel's valence edge was 0.68 eV off (root mean square), where 0.5 was allowed and predicting no change gives 0.70. A change of insulator was 0.69 eV off for electrons, against 0.64, and 0.87 for holes, against 0.92. Without silica, both were about twice as far off as predicting no change. Against internal photoemission, the conduction edges of insulators other than silica lay 0.5 eV too low on silicon, on average, and 0.5 eV too high on germanium. Barriers for holes were 0.7 eV too high on average, and Al₂O₃'s and HfO₂'s on silicon 0.9 to 2.3 eV too high. Nine of the alloy channels weren't compared, SiGe among them. The channel's gap, which the barrier for electrons subtracts, is unchecked, as are the density, the permittivity and the bonds.", "properties": {}}, "caveats": ["The potential feels no long-range field, and it sets where the ions near the interface end up, and so the interface's dipole. Melting eight pairs again in r²SCAN moved their mean barriers by up to 0.7 eV, and the standard errors leave that out.", "A stack has a gap if r²SCAN gives it over 0.3 eV at its one k-point. The others are averaged in, and the mean is unsound if they are the majority.", "By our own rule, a cell is partly crystallised if its cations' strongest Bragg peak is over half a perfect crystal's. Glassy ones have 0.15 to 0.4 of it, and some lie between.", "The hybrid's gaps of these glasses can miss those of real films by about 2 eV either way. Silica's is 9.9 eV against a measured 8.9 (Afanas'ev and Stesmans, 2000)."], "against_photoemission": "This very pair wasn't compared. In the check's TiO₂ on Si, the barrier for holes is 1.13 eV above one group's measured value. This design may miss by another amount.", "percent_of_stacks_with_a_gap": 20.0, "channel_gap_ev": 1.117, "values": {"electron_barrier_ev": null, "hole_barrier_ev": null, "insulator_gap_ev": 5.346, "density_g_cm3": 3.137, "optical_permittivity": 3.793}, "standard_errors_of_sampling": {"electron_barrier_ev": 0.095, "hole_barrier_ev": 0.115, "insulator_gap_ev": 0.164, "density_g_cm3": 0.068, "optical_permittivity": 0.108}, "standard_deviation_between_stacks_ev": 0.184, "with_the_glass_edges_from": {"r2scan": {"electron_barrier_ev": null, "hole_barrier_ev": null}, "hse06": {"electron_barrier_ev": null, "hole_barrier_ev": null}, "dielectric_dependent_pbe0_at_rest": {"electron_barrier_ev": null, "hole_barrier_ev": null}}, "partly_crystallised_but_counted_with_the_rest": {"stacks": "0 of 10", "cells_of_the_glass": "0 of 6"}, "definitions": "The barrier for holes is the channel's valence edge less the insulator's, and that for electrons is the insulator's conduction edge less the channel's. By our own rule, the glass's valence edge passes over one filled level for every 20 anions, which in oxides usually puts it 0.2 to 0.7 eV under the highest, and with nitrogen can put it further. Its conduction edge passes over up to as many empty levels that are spread over fewer than ten atoms.", "notes_on_the_results": {"why_null": "Most of this design's stacks have no gap, so charge can cross their interfaces and pin the line-up. The mean barriers are left null, as are those of each stack with no gap."}, "run_times": ["r²SCAN and HSE06 on the channel's crystal in our DFT code (8 atoms): 26 s on 16 vCPUs (Intel Xeon).", "melt, quench and vibrations of the glass with PET-MAD, 6 runs (112 atoms): 2,667 to 2,996 s each on 4 vCPUs (AMD EPYC).", "r²SCAN relaxation of the glass in our DFT code, 6 runs (112 atoms): 187 to 575 s each on 16 vCPUs (AMD EPYC, Intel Xeon).", "levels of the glass in our DFT code, once with HSE06 and twice with dielectric-dependent PBE0, 6 runs (112 atoms): 313 to 1,207 s each on 16 vCPUs (AMD EPYC, Intel Xeon).", "melt and quench of the insulator on the channel with PET-MAD, 10 runs (230 atoms): 510 to 1,235 s each on 16 vCPUs (AMD EPYC, Intel Xeon).", "r²SCAN relaxation of the stack in our DFT code, 10 runs (230 atoms): 140 to 668 s each on 16 vCPUs (AMD EPYC, Intel Xeon)."]}